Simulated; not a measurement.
{"formula": "C34H26Co2N8O10", "space_group": "P-1", "property": "band gap", "method": {"name": "HSE06, without phonons or spin–orbit coupling", "program": "dft", "known_error": "In our tests on 44 magnetic insulators of 3d metals, HSE06 missed the measured gap, mostly an edge of absorption, by 0.7 eV on average, and was usually too wide."}, "notes": ["Excitations within a partly filled d shell can absorb light far below this gap.", "Coordinates of k are in the reciprocal axes of the conventional cell.", "The remaining notes are on the crystal's structure and ground state.", "r²SCAN+rVV10 can choose the wrong magnetic order, or give one to a crystal that really has none."], "caution": "The crystal's structure or ground state is in some doubt; see the notes after the results.", "structure": {"cell": {"a": 9.479, "b": 10.021, "c": 10.424, "alpha": 63.4, "beta": 70.26, "gamma": 85.24}, "sites": [["Co", "2i", 0.1117, 0.4955, 0.2186], ["C", "2i", 0.0775, 0.1675, 0.3078], ["C", "2i", 0.0789, 0.7995, 0.9897], ["C", "2i", 0.1543, 0.0598, 0.2746], ["C", "2i", 0.1511, 0.9093, 0.8479], ["C", "2i", 0.1911, 0.5773, 0.5751], ["C", "2i", 0.2716, 0.2824, 0.105], ["C", "2i", 0.2899, 0.7163, 0.9018], ["C", "2i", 0.3389, 0.5062, 0.3068], ["C", "2i", 0.3496, 0.5347, 0.5326], ["C", "2i", 0.3599, 0.0564, 0.5339], ["C", "2i", 0.3893, 0.0656, 0.0718], ["C", "2i", 0.3943, 0.9288, 0.645], ["C", "2i", 0.4203, 0.507, 0.4064], ["C", "2i", 0.4302, 0.5266, 0.6247], ["C", "2i", 0.4305, 0.9262, 0.1585], ["C", "2i", 0.4574, 0.1391, 0.9144], ["C", "2i", 0.4656, 0.1271, 0.3892], ["O", "2i", 0.0519, 0.2251, 0.6514], ["O", "2i", 0.1012, 0.4758, 0.6987], ["O", "2i", 0.1592, 0.7045, 0.5003], ["O", "2i", 0.1957, 0.5055, 0.359], ["O", "2i", 0.4084, 0.5029, 0.1832], ["N", "2i", 0.152, 0.3059, 0.202], ["N", "2i", 0.1662, 0.6797, 0.0222], ["N", "2i", 0.2763, 0.1339, 0.1455], ["N", "2i", 0.2852, 0.8552, 0.7923], ["H", "2i", 0.0283, 0.2022, 0.929], ["H", "2i", 0.0258, 0.8419, 0.6025], ["H", "2i", 0.0109, 0.7332, 0.4123], ["H", "2i", 0.0865, 0.3113, 0.655], ["H", "2i", 0.1184, 1.0179, 0.7829], ["H", "2i", 0.1332, 0.9404, 0.3258], ["H", "2i", 0.2519, 0.1023, 0.5581], ["H", "2i", 0.3592, 0.3653, 0.012], ["H", "2i", 0.3824, 0.6469, 0.8917], ["H", "2i", 0.3768, 0.548, 0.7227], ["H", "2i", 0.3765, 0.8699, 0.2812], ["H", "2i", 0.4213, 0.2458, 0.8485], ["H", "2i", 0.4367, 0.2261, 0.3044]], "relaxed_in": "r²SCAN+rVV10", "starting_structure": "a measured one from the Crystallography Open Database"}, "values": {"band_gap_eV": 3.93, "gap_type": "indirect", "valence_top_at": "zone-boundary point k = (0.5, −0.5, 0)", "conduction_bottom_at": "Γ", "least_direct_gap_eV": 3.96, "least_direct_gap_at": "zone-boundary point k = (0.5, 0, 0)"}, "ground_state": {"method": "r²SCAN+rVV10", "program": "dft", "energy_above_hull_meV_per_atom": 210, "band_gap_eV": 2.31, "magnetic_order": "antiferromagnetic", "kind_of_order_is_decided_in_this_method": false}, "notes_on_the_results": {"notes": ["The remaining notes are on the crystal's structure and ground state.", "The magnetic order is undecided, since the lowest states are too close to rank with confidence.", "The gap depends on the order: in r²SCAN+rVV10 and on the same k-points, another state, with a net moment of 3.0 μB per formula unit, has a gap that is 0.10 eV narrower."]}, "run_times": {"this_property": ["HSE06 single point with band energies (80 atoms, 8 k-points, bands at 4 k-points, spin-polarised): 1.9 min on 32 vCPUs (AMD EPYC)."]}}